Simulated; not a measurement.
{"formula": "Ag2CdSnSeS3", "space_group": "Cm", "property": "second-order optical susceptibility", "method": {"name": "r²SCAN perturbation theory to third order, for the electrons at low frequency with the ions held, on the structure from r²SCAN+rVV10", "program": "The DFT code, with our own scripts for the figures over directions", "known_error": "The error of these figures isn't known, since our tests against measurement counted no such run."}, "notes": ["The response has local fields but no excitons, and keeps r²SCAN's own gap, which is about 0.5 eV on its k-mesh, though a mesh can miss the band edges.", "Where a cation has a lone pair, as Pb, Bi and Sn can, r²SCAN can greatly overstate the polar distortion, as it did in PbTiO₃ and Sn₂P₂S₆.", "The values leave out spin–orbit coupling.", "The remaining notes are on the crystal's structure and ground state.", "r²SCAN+rVV10 puts Cu's and Ag's filled d levels too high, so such a compound's gap is typically 0.6 to 1.1 eV too narrow, and can close."], "caution": "Some of these results are doubtful; see the notes after them.", "structure": {"cell": {"a": 8.214, "b": 8.092, "c": 7.252, "beta": 124.16}, "sites": [["Ag", "4b", 0, 0.2295, 0], ["Cd", "2a", 0.4849, 0, 0.481], ["Sn", "2a", 0.9853, 0, 0.4856], ["Se", "2a", 0.3576, 0, 0.7452], ["S", "2a", 0.8603, 0, 0.7182], ["S", "4b", 0.3681, 0.261, 0.2417]], "relaxed_in": "r²SCAN+rVV10", "starting_structure": "a calculated one from the Open Quantum Materials Database"}, "values": {"powder_d_pm_per_V": null, "largest_d_with_pump_and_harmonic_polarised_alike_pm_per_V": null}, "ground_state": {"method": "r²SCAN+rVV10", "program": "dft", "energy_above_hull_meV_per_atom": 23, "magnetic_order": "none"}, "notes_on_the_results": {"notes": ["This run failed a check, so its figures are only in these notes, as calculated, and aren't given as values. In r²SCAN+rVV10 the least direct gap is only 0.48 eV, which is too small for us to rely on a response of third order.", "d = χ⁽²⁾/2 in pm/V, with x along a, y along b and z normal to both: d₃₁ = +25.2, d₃₃ = +7.90, d₁₃ = +5.00, d₁₁ = +3.92, d₃₂ = +2.92, d₁₂ = +2.71, and symmetry gives the rest.", "Kurtz and Perry's root mean square over orientations, as for a powder, is 18.4 pm/V. With the pump and its harmonic polarised alike, d reaches 37.1 pm/V, at θ = 51° from z and φ = 0° from x.", "The electrons' refractive index at low frequency is 2.691 for light polarised along b; 2.715 at θ = 66° from z and φ = 180° from x; 2.761 at θ = 24° from z and φ = 0° from x (x lies along a, and z is normal to a and b). Miller's ratio, the powder's d over the cube of the mean susceptibility of 6.41, is 0.070 pm/V. The run bounds its own numerical error at 0.04 pm/V in an entry of d."]}, "run_times": {"this_property": ["r²SCAN DFPT Raman tensors and χ⁽²⁾ with their ground state (8 atoms, 4×4×4 k-mesh, 567-point k-mesh for the density and further k-points of its own for the field's response): 24 min on 16 vCPUs (AMD EPYC)."]}}